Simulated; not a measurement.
{"property": "adsorption energy", "adsorbate": "SiH2(NMe2)2", "adsorbate_name": "bis(dimethylamino)silane", "adsorbate_formula": "C4H14N2Si", "surface": "TiN(111), with a full layer of NH in the places of the next N", "series": ["Adsorption of the dimethylaminosilanes on TiN(111), with a full layer of NH in the places of the next N, changing the number of amino groups", "Adsorption of the disubstituted silanes, SiH2X2, on TiN(111), with a full layer of NH in the places of the next N, changing the group X"], "definition": "The energy of the slab with one adsorbate, less those of the relaxed clean slab and the free adsorbate, so that a negative one means binding. It has no zero-point, thermal or spin–orbit term.", "method": "Plane-wave PAW DFT, with a dipole correction and Gaussian smearing of 0.2 eV, extrapolated to none. r²SCAN+rVV10 relaxed the slabs at a cutoff of 570 eV with a shifted 2×2 mesh, and their energies are single points with a shifted 3×3 mesh. rev-vdW-DF2 and vdW-DF2 each relaxed the lowest structure and its references again, with no search of its own (so a looser form may be lower in it) and with the slab scaled to its own lattice, at 510 eV (570 for vdW-DF2). The free adsorbate is in a box, at Γ with 0.01 eV of smearing, relaxed from a conformer that the learned potential OrbMol chose. The DFT code's cutoffs are the middle of a smooth edge, and its single points have its search for lower electronic states. The slab's runs have no spin.", "slab": "The slab was cut from the bulk crystal, with 7 atomic layers, of which 4 are Ti. The lowest 3 are held at the bulk's places. A held layer of O covers its back. Its cell has 48 Ti, 48 N, 12 H and 12 O, and one adsorbate on one side, which is 1.08 per nm².", "search": "The learned potential PET-MAD with D3 and another learned potential proposed poses from 240 starts and 48 further moves. DFT took a few steps in 10 trials, and went on to relax 4. The search was for the whole molecule, and didn't look for its reactions, whose products may lie much lower. Starts were put in contact, so a barrier may lie between the gas and a structure here.", "known_errors": "This sort of face wasn't checked against measurements. On others r²SCAN+rVV10 mostly bound small adsorbates too strongly, with mean errors of 23% for atoms, radicals and CO on bare metals, 31% for other molecules there and 41% on bare conducting compounds. Against the RPA on its own structures, on Cu, Ru, Mo and TiN, r²SCAN+rVV10 bound molecules more strongly by 0.42 eV on average (44%, in 38 cases), and atoms and radicals by 0.45 eV (12%, in 17). rev-vdW-DF2 did so by 21% and 13%. In 70 random cases, two searches that were at least as thorough as this one differed by over 0.05 eV in five (by up to 1.2 eV, or about 50%), and in a sixth only one of them found a minimum with the molecule whole. So a lower structure is missed in a few per cent or more. In 25 cases, 1.3 to 2 times the area moved the energy by 0.02 eV on average (1%), and 0.19 at most. On ten metallic faces two more held layers moved CO's and O's energies by 0.06 eV on average (2%), and by 0.13 at most.", "notes": ["The full, ordered layer is an idealised ending."], "adsorption_energy_eV": {"r²SCAN+rVV10": -0.53, "rev-vdW-DF2": -0.47, "vdW-DF2": -0.5}, "agreement": "The 3 functionals agree on the sign. They span 0.06 eV, or 11% of r²SCAN+rVV10's value.", "log10_of_the_desorption_rate_per_s": {"about": "Only an estimate, which takes the binding energy for the barrier. Its prefactor of 1e16 per second is assumed, and could be off by two or three powers of ten. Each 0.1 eV of error in the energy is about another, and r²SCAN+rVV10 mostly binds too strongly, so the true rate is probably higher, and may lie outside the range. A reaction may come first.", "150 °C": {"r²SCAN+rVV10": 10, "range_over_the_functionals": [10, 10]}, "300 °C": {"r²SCAN+rVV10": 11, "range_over_the_functionals": [11, 12]}}, "in_r²SCAN+rVV10": {"geometry": {"about": "A bond here is a distance within 0.4 Å of the sum of two covalent radii, or 0.3 Å with H.", "binding": "No atom of it is within bonding distance of the surface. It accepts 1 hydrogen bond.", "hydrogen_bonds_ang": [{"surface N–H···N": 2.28}], "height_of_its_lowest_C_over_the_outermost_N_ang": 3.12, "its_most_changed_bonds_free_and_adsorbed_ang": {"Si–N": [[1.712, 1.73], [1.712, 1.704]]}, "largest_move_in_the_slab_but_for_H_ang": {"Ti": 0.02}, "shortest_distance_to_its_periodic_images_ang": 3.98}, "parts_of_the_energy_eV": {"straining_the_slab": 0.03, "straining_the_adsorbate": 0.08, "between_its_periodic_images_without_the_slab": -0.01, "joining_the_two_in_those_shapes": -0.63}, "rVV10's_term_within_the_whole_eV": -0.44, "bader_charges_e": {"net_on_the_adsorbate's_atoms": 0.01, "at_its_closest_bonds_before_and_after": {"surface H (which had bonds to 1 N)": [0.35, 0.39], "adsorbate N (which had bonds to 2 C and 1 Si)": [-1.54, -1.52]}}, "dipole_of_the_free_adsorbate_debye": 0.91, "work_function_clean_and_covered_eV": [2.49, 2.45], "other_relaxed_structures": [{"binding": "No atom of it is within bonding distance of the surface, and it has no ordinary hydrogen bond.", "energy_from_the_same_zero_eV": -0.53}], "structure": {"about": "In Å, from the slab's nearest atom, with z along the outward normal.", "cell_ang": [[10.347, 0.0, 0.0], [-5.174, 8.961, 0.0], [0.0, 0.0, 31.0]], "adsorbate": ["Si 2.67 -3.12 3.07", "H 2.13 -3.00 4.46", "H 1.72 -3.91 2.24", "C 4.95 -3.89 4.46", "N 4.17 -3.90 3.24", "C 4.86 -4.51 2.12", "H 4.37 -3.46 5.27", "H 5.24 -4.91 4.74", "H 5.88 -3.31 4.34", "H 5.11 -5.56 2.33", "H 4.25 -4.48 1.22", "H 5.81 -3.99 1.89", "C 3.91 -0.71 2.53", "N 2.78 -1.58 2.29", "C 1.54 -0.84 2.12", "H 3.81 -0.12 3.46", "H 4.83 -1.29 2.59", "H 4.01 0.01 1.70", "H 0.72 -1.52 1.86", "H 1.64 -0.12 1.30", "H 1.25 -0.28 3.03"], "nearest_atoms_of_the_slab": ["H 0.00 0.00 0.00", "H 2.53 -4.46 0.00", "H 5.29 -0.02 0.01", "H 5.23 -2.92 0.00", "H 5.26 -6.03 0.01", "H 2.73 -1.61 0.01", "H 2.67 1.53 0.01", "H 0.08 -3.03 0.01", "N 2.65 -4.47 -1.01", "N 0.06 0.01 -1.01", "H 7.84 -4.48 0.02", "N 5.25 -5.97 -1.00", "N 2.66 -1.49 -1.00", "N 5.25 -2.97 -1.01", "N 5.25 0.01 -1.00", "N 2.66 1.50 -1.00", "N 0.07 -2.98 -1.00", "H 0.08 -5.96 0.01", "N 7.83 -4.47 -1.00", "H 2.64 -7.47 0.01", "Ti 3.52 -5.96 -2.07", "Ti 0.94 -1.48 -2.06", "Ti 3.52 -2.98 -2.08", "H 7.82 -1.49 0.01", "Ti 6.11 -4.47 -2.07", "Ti 3.52 0.00 -2.06", "Ti 0.94 1.50 -2.08"]}}, "as_the_other_functionals_relaxed_it": {"rev-vdW-DF2": {"lattice_longer_by_percent": 0.1, "distance_from_its_H_to_H_ang": 2.13}, "vdW-DF2": {"lattice_longer_by_percent": 2.5, "binding": "No atom of it is within bonding distance of the surface, and it has no ordinary hydrogen bond.", "distance_from_its_N_to_H_ang": 2.42}}, "orbital_levels_from_the_vacuum_eV": {"about": "An empty level within 1.2 eV of the vacuum is left out.", "r²SCAN+rVV10": {"free_adsorbate": {"highest_filled": -5.19}}}, "runs_below": "They are those on the slab with its adsorbate, and any that ran out of memory. The references' had like inputs, and are left out with their warnings. The first steps were stopped after six on purpose, which the DFT code can call a failure.", "run_times": ["relaxations with a learned potential, and not DFT (141 atoms): 38 s on one shared H100.", "search for poses with the learned potential PET-MAD-S 1.6.0 and D3 (141 atoms): 1,929 s on 16 vCPUs (AMD EPYC).", "r²SCAN+rVV10 first steps from several poses in the DFT code, 3 runs (141 atoms): 1,781 to 2,872 s each on 8 vCPUs (Intel Xeon).", "r²SCAN+rVV10 relaxation, 4 runs (141 atoms): 82 to 135 s each on 8 vCPUs (AMD EPYC, Intel Xeon).", "run in the DFT code that needed more memory, 2 runs: 398 to 2,203 s each on 8 vCPUs (AMD EPYC, Intel Xeon).", "r²SCAN+rVV10 single point (141 atoms): 464 s on 16 vCPUs (AMD EPYC).", "r²SCAN+rVV10 single point, 3 runs (141 atoms): 558 to 1,675 s each on 8 vCPUs (AMD EPYC, Intel Xeon).", "rev-vdW-DF2 relaxation (141 atoms): 808 s on 8 vCPUs (Intel Xeon).", "rev-vdW-DF2 single point (141 atoms): 92 s on 8 vCPUs (AMD EPYC).", "vdW-DF2 relaxation (141 atoms): 551 s on 8 vCPUs (Intel Xeon).", "vdW-DF2 single point (141 atoms): 112 s on 16 vCPUs (AMD EPYC)."]}